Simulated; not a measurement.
{"formula": "K2W2O7", "space_group": "P2_1/c", "property": "electric field gradients and quadrupole couplings", "method": {"name": "r²SCAN", "program": "dft", "known_error": "In our tests on 74 crystals, 83 quadrupole couplings of various elements lay typically 10% from the measured ones, and within 25% four times in five, though small ones can be far off."}, "notes": ["The gradients are for atoms at rest. Vzz is the tensor's principal value of largest size. A coupling is the size of eQVzz/h, for the isotope's tabulated quadrupole moment Q (Stone, IAEA, INDC(NDS)-0833, 2021). A site's number counts its element's sites in the structure's order.", "Spin–orbit coupling is left out, which can move the gradients at and beside W. In our tests it moved some heavy elements' by next to nothing, and Bi's in Bi₂Se₃ by over half.", "We haven't compared a gradient at W with measurement, so the known error doesn't cover it.", "The remaining notes are on the crystal's structure and ground state.", "The measured crystal that matches it was made under high pressure, and may be only metastable at normal pressure.", "The gap in r²SCAN is typically 20 to 30% too narrow, by our tests."], "caution": "Some of these results are doubtful; see the notes after them.", "values": {"sites": {"K": {"Vzz_1e21_V_per_m2": -1.76, "asymmetry": 0.62, "Vzz_axis": "along a", "isotope": "39K", "quadrupole_coupling_size_MHz": 2.57, "highest_NQR_line_MHz": 1.36}, "W": {"Vzz_1e21_V_per_m2": -20.1, "asymmetry": 0.63}, "O1": {"Vzz_1e21_V_per_m2": 6.46, "asymmetry": 0.17, "isotope": "17O", "quadrupole_coupling_size_MHz": 4.0, "highest_NQR_line_MHz": 1.19}, "O2": {"Vzz_1e21_V_per_m2": 1.43, "asymmetry": 0.82, "isotope": "17O", "quadrupole_coupling_size_MHz": 0.882, "highest_NQR_line_MHz": 0.24}, "O3": {"Vzz_1e21_V_per_m2": -2.09, "asymmetry": 0.37, "isotope": "17O", "quadrupole_coupling_size_MHz": 1.29, "highest_NQR_line_MHz": 0.378}, "O4": {"Vzz_1e21_V_per_m2": 3.68, "asymmetry": 0.24, "isotope": "17O", "quadrupole_coupling_size_MHz": 2.28, "highest_NQR_line_MHz": 0.676}}}, "structure": {"cell": {"a": 3.899, "b": 13.696, "c": 6.003, "beta": 90.39}, "sites": [["K", "4e", 0.4879, 0.1677, 0.1707], ["W", "4e", 0.0492, 0.5667, 0.7834], ["O", "2a", 0, 0, 0], ["O", "4e", -0.0039, 0.0819, 0.4116], ["O", "4e", -0.0048, 0.1879, 0.8116], ["O", "4e", 0.4898, 0.056, 0.7243]], "relaxed_in": "r²SCAN", "starting_structure": "a measured one from the Crystallography Open Database"}, "ground_state": {"method": "r²SCAN", "program": "dft", "energy_above_hull_meV_per_atom": 0, "magnetic_order": "none"}, "notes_on_the_results": {"notes": ["Where the asymmetry is near 1, Vzz's sign and axis say little."]}, "run_times": {"this_property": ["r²SCAN single point with electric field gradients (22 atoms, 112 k-points): 9 s on 16 vCPUs (AMD EPYC)."]}}